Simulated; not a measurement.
{"formula": "BiSiTe3", "space_group": "R-3", "property": "point defect", "of": {"defect": "F on Te's site"}, "method": {"name": "r²SCAN+rVV10 supercell at one k-point, searched from several starting structures in PBEsol, corrected for its size, and set against HSE06's band edges", "program": "VASP 6.6.1, with our DFT code for the band edges and the permittivity, and pydefect 0.10.1 for the correction"}, "notes": ["Charges from +1 to −1 were calculated, in a supercell of 50 atoms whose images lie 11.1 Å apart. There, at one mean-value k-point, away from Γ, VASP relaxed ten defect structures with PBEsol, and then, with r²SCAN+rVV10, the best at each charge that the defect held. A relaxation stops, often at its first step in the second functional, once it is predicted to gain under 4 meV more in the first or 8 meV in the second, and that gain is counted. One that runs out of steps may have up to 50 meV left. The size correction (after Kumagai and Oba) uses a static permittivity of 10 to 33 by axis.", "F₂ is taken as no richer than at 1000 K and 1 bar, and all else is at 0 K.", "Only the nearest neighbours are listed, so longer bonds may be left out.", "The remaining notes are on the crystal's structure and ground state.", "The ground state's two gaps alone don't show whether spin–orbit coupling has inverted the bands.", "Without spin–orbit coupling, the gap in r²SCAN+rVV10 of a compound of Pb, Bi or Po can be far wider than the real one, as it is in PbTe and Bi₂Te₃.", "With spin–orbit coupling a gap in r²SCAN+rVV10 is usually too narrow, unless the bands are inverted, so it needn't be nearer the real one than the gap without."], "caution": "Some of these results are doubtful; see the notes after them.", "structure": {"cell": {"a": 7.302, "c": 21.84}, "sites": [["Bi", "6c", 0, 0, 0.1671], ["Si", "6c", 0, 0, 0.4471], ["Te", "18f", 0.002, 0.3272, 0.591]], "relaxed_in": "r²SCAN+rVV10", "starting_structure": "a calculated one from the Open Quantum Materials Database"}, "values": {"host_band_gap_eV": 1.24, "stable_charges": [1, 0], "further_charges_may_be_stable": true, "transition_levels": [{"charges": "+1/0", "above_valence_band_eV": null, "below_conduction_band_eV": null}], "formation_energy_with_fermi_level_at_valence_band_top_eV": {"+1": 0.75, "0": null, "-1": 2.93}, "formation_energy_with_fermi_level_in_mid_gap_eV": 1.37, "growth_for_these_energies": {"favours_the_defect": "most", "chemical_potentials_from_elements_at_0_K_eV": {"F": -4.25, "Te": -0.29}, "in_equilibrium_with": ["elemental Si", "solid Bi₂Te₃ from the Materials Project", "solid SiF₄ from the Materials Project"]}, "unpaired_electrons": {"+1": 0, "0": 1}}, "ground_state": {"method": "r²SCAN+rVV10", "program": "our DFT code", "energy_above_hull_meV_per_atom": 0, "magnetic_order": "none"}, "notes_on_the_results": {"notes": ["Aligned by the mean electrostatic potential, HSE06's valence-band top lies 0.16 eV below r²SCAN+rVV10's, and its conduction-band bottom 0.06 eV above r²SCAN+rVV10's, whose gap is 1.02 eV with the supercell's settings. These values leave out spin–orbit coupling, which narrows the ground state's gap by 0.73 eV. Unless it is said below, a deep level stays put while those edges move, so its depth changes by that edge's shift.", "It isn't known whether the defect can turn negative.", "At a charge of +1, it has 1 Si at 1.65 Å, where Te had 1 Si at 2.52 Å, and lies 0.9 Å off the site. At a charge of 0 the defect has the localised electron. It is shared by two Bi, which close from 4.32 to 3.73 Å and hold 27% and 19% of its orbital.", "At a charge of −1 it or the atoms near it can rearrange, but the best such structure that was found misses being stable by 0.25 eV where it comes nearest: it has 2 Bi at 2.35 Å and 1 Si at 2.84 Å, where Te had 1 Si at 2.52 Å, and lies 1.4 Å off the site.", "The following capture's numbers are only for information, and aren't settled, since the energy of one of its two charges isn't. At a charge of 0 the defect can capture a hole from the valence-band top, which frees 0.69 eV. The atoms then move, by 7.7 amu^½ Å in mass-weighted distance, and give 0.45 eV to phonons, so the emission peaks at 0.24 eV. Of that relaxation, 0.05 eV is the correction for the cell's size, mostly for the ions' polarisation beyond it. The motion and its forces are only those within the cell. By the forces that set off that motion, the phonons' mean energy is 11 meV, and so the Huang–Rhys factor is 39. That makes the band 0.17 eV wide at half its height in the cold, and 0.36 eV at 300 K. The two states' parabolas cross 0.03 eV up, which is the classical barrier to capture without light. Any error in HSE06's gap passes into these energies.", "At a charge of 0 the electron is loosely trapped. In our tests such ones came out up to 1.1 eV deeper than in HSE06, so that charge's energy and levels aren't settled.", "These numbers aren't settled, and are only for information. With the Fermi level at the valence-band top, the formation energy came out at 1.44 eV at a charge of 0. A localised carrier's energy is from an orbital of the distorted cell without it, and moves with its band edge from r²SCAN to HSE06. Counted from the valence-band top, the runs put the level (+1/0) at 0.69 eV."], "on_the_method": {"known_error": "Twenty donors' levels were 0.15 eV from measured ones on average, but the seven deeper than 0.1 eV were 0.4 off and the worst 1.4; formation energies were 0.5 eV off for Schottky and Frenkel pairs, nearly all in halides, and a like calculation of neutral oxygen vacancies was 0.8 eV off."}}, "run_times": {"this_property": ["Our DFT code, r²SCAN single point, 2 runs (10 atoms): 7 s (32 k-points) and 12 s (5×5×5 k-mesh) on 4 vCPUs (AMD EPYC).", "Our DFT code, r²SCAN single point with band energies, 3 runs (10 atoms): from 7 s (32 k-points, bands at 4 k-points) to 21 s (32 k-points, bands at 51 k-points) on 4 vCPUs (AMD EPYC), summing to 38 s.", "Our DFT code, HSE06 single point with band energies (10 atoms, 4×4×4 k-mesh, bands at 2 k-points): 1.7 min on 16 vCPUs (AMD EPYC).", "Our DFT code, r²SCAN DFPT Γ-point phonons, permittivity and Born charges with their ground state (10 atoms, 81 k-points, further k-points of its own for the field's response): 97 s on 16 vCPUs (AMD EPYC).", "pydefect, finite-size charge corrections, 24 runs: 2 to 4 s each on 4 vCPUs (AMD EPYC), summing to 59 s.", "Its runs, timed or not, include those on the perfect crystal, and any on an element, but not those behind its hull of competing phases."]}}